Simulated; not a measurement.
{"formula": "AgGa8Al5", "space_group": "I-4", "property": "Bader charges", "method": {"name": "r²SCAN, with Bader's analysis of the density", "program": "our DFT code", "known_error": "In our tests on over 100 crystals, our DFT code's and VASP's mean charges of an element differed by 0.01 e in the median, and by about 0.3 e at most, in perchlorates, where our DFT code's match a calculation with all the electrons."}, "notes": ["Sites are numbered by element in the order of the structure's list, and are given only where an element's atoms differ by 0.05 e or more.", "A Bader charge is not an oxidation state: in a salt it's usually smaller, and in an alloy it also counts how the atoms share the space.", "Our own script averages the atoms' charges, and gives any maximum of the density on a bond between two like atoms of a non-metal or metalloid to those atoms.", "Electrons between the atoms, as in an electride, count as an atom's unless the density has a maximum there."], "structure": {"cell": {"a": 8.541, "c": 7.016}, "sites": [["Ag", "2a", 0, 0, 0], ["Ga", "8g", 0.0599, 0.1546, 0.3304], ["Ga", "8g", 0.1721, 0.3368, 0.0117], ["Al", "2c", 0, 0.5, 0.25], ["Al", "8g", 0.1064, 0.6543, 0.8687]], "relaxed_in": "r²SCAN", "starting_structure": "a calculated one from the Alexandria database"}, "values": {"mean_charges_e": {"Ag": -0.2, "Ga": -0.57, "Al": 0.95}, "charges_of_unlike_sites_e": {"Ga1": -0.02, "Ga2": -1.12, "Al1": 1.13, "Al2": 0.9}, "mean_basin_volumes_Å3": {"Ag": 21.3, "Ga": 21.0, "Al": 13.3}}, "ground_state": {"method": "r²SCAN", "program": "our DFT code", "energy_above_hull_meV_per_atom": 121, "magnetic_order": "none"}, "run_times": {"this_property": ["Our DFT code, r²SCAN single point with Bader charges (14 atoms, 7×7×7 k-mesh): 22 s on 16 vCPUs (AMD EPYC)."]}}